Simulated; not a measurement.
{"formula": "MnSn2", "space_group": "I4/mcm", "property": "formation and cohesive energy", "units": {"formation energy": "eV per atom", "cohesive energy": "eV per atom"}, "notes": ["The measured volume is a single paper's, mostly at room temperature, and other papers' can differ from it by 1 or 2%.", "These energies are for 0 K, without zero-point motion, and without spin–orbit coupling unless their method names it.", "The starting structure is a measured one from the Crystallography Open Database, with 6 atoms in the primitive cell.", "Each ground state has the lowest of a few collinear magnetic orders, which needn't be the real crystal's.", "A method without structure_from relaxed the crystal itself. Its time sums all of its runs on this crystal, with any search of magnetic orders. A method with structure_from starts from that ground state, whose runs its time leaves out, and so does one with relaxed_again_from, which then relaxes the crystal by its own method. Runs on elements and free atoms, which many crystals share, are mostly left out too. Machines differ, so like runs' times can differ severalfold. K-points are counted before symmetry."], "notes_on_several_methods": [{"methods": ["r²SCAN", "r²SCAN+D3", "r²SCAN+D4", "r²SCAN, corrected for spin–orbit coupling"], "note": "r²SCAN puts grey tin, the reference for Sn, too far below white tin, so a metal's formation energy can be about 0.1 eV too high for each Sn atom."}], "calculated": {"learned potentials": [{"method": "MACE-MPA-0 (a learned potential that was trained on PBE), at its own relaxed structure and not DFT's", "program": "UPET 0.3.1; MACE 0.3.16; ASE 3.30", "values": {"formation energy": 0.008}, "vCPU_hours": 0.37, "longest_run": "The learned potentials MACE-MPA-0, PET-MAD, PET-OMat and PET-OMATPES, relaxation in each (20 atoms): 35 s on 4 vCPUs (AMD EPYC)", "time_is_shared_with": ["PET-OMATPES", "PET-OMat"]}, {"method": "PET-OMat (a learned potential that was trained on PBE), at its own relaxed structure and not DFT's", "program": "UPET 0.3.1; MACE 0.3.16; ASE 3.30", "values": {"formation energy": -0.013}, "vCPU_hours": 0.37, "longest_run": "The learned potentials MACE-MPA-0, PET-MAD, PET-OMat and PET-OMATPES, relaxation in each (20 atoms): 35 s on 4 vCPUs (AMD EPYC)", "time_is_shared_with": ["PET-OMATPES", "MACE-MPA-0"]}, {"method": "PET-OMATPES (a learned potential that was trained on r²SCAN), at its own relaxed structure and not DFT's", "program": "UPET 0.3.1; MACE 0.3.16; ASE 3.30", "notes": ["In our tests against r²SCAN, PET-OMATPES's formation energies were typically 0.05 eV too low for each Mn (with a scatter of 0.07)."], "values": {"formation energy": -0.009}, "vCPU_hours": 0.37, "longest_run": "The learned potentials MACE-MPA-0, PET-MAD, PET-OMat and PET-OMATPES, relaxation in each (20 atoms): 35 s on 4 vCPUs (AMD EPYC)", "time_is_shared_with": ["PET-OMat", "MACE-MPA-0"]}], "the local density approximation": [{"method": "LDA", "program": "our DFT code", "notes": ["Its PAW files were made for PBE, and in tests two programs' LDA formation energies typically differed by 0.01 eV per atom, and by 0.02 in oxides."], "values": {"formation energy": 0.043}, "volume_above_measured_percent": -9.5, "magnetic_order": "ferromagnetic", "vCPU_hours": 0.91, "longest_run": "Our DFT code, LDA single point with band energies (6 atoms, 768 k-points, bands at 216 k-points, spin-polarised): 35 s on 4 vCPUs (AMD EPYC)"}], "GGAs": [{"method": "AM05", "program": "VASP 6.6.1", "values": {"formation energy": -0.043}, "volume_above_measured_percent": -6.5, "magnetic_order": "ferromagnetic, undecided", "notes_on_the_results": {"notes": ["Its formation energy is from fcc Mn (space group Fm-3m, not its usual form) and grey Sn (space group Fd-3m)."]}}, {"method": "BLYP", "program": "our DFT code", "values": {"formation energy": 0.235}, "volume_above_measured_percent": 12.3, "magnetic_order": "antiferromagnetic", "vCPU_hours": 0.91, "longest_run": "Our DFT code, BLYP single point with band energies (24 atoms, 192 k-points, bands at 63 k-points, spin-polarised): 73 s on 16 vCPUs (Intel Xeon)"}, {"method": "PBE", "program": "VASP 6.6.1", "values": {"formation energy": 0.029}, "volume_above_measured_percent": 1.0, "magnetic_order": "antiferromagnetic"}, {"method": "PBE", "program": "our DFT code", "values": {"formation energy": 0.029}, "volume_above_measured_percent": 0.9, "magnetic_order": "antiferromagnetic", "vCPU_hours": 0.97, "longest_run": "Our DFT code, PBE relaxation (12 atoms, 180 k-points, spin-polarised, 7 steps): 62 s on 16 vCPUs (Intel Xeon)"}, {"method": "PBEsol", "program": "our DFT code", "values": {"formation energy": 0.0}, "volume_above_measured_percent": -5.6, "magnetic_order": "antiferromagnetic, undecided", "vCPU_hours": 1.1, "longest_run": "Our DFT code, PBEsol single point with band energies (24 atoms, 192 k-points, bands at 108 k-points, spin-polarised): 44 s on 16 vCPUs (AMD EPYC)", "notes_on_the_results": {"notes": ["Its formation energy is from α-Mn (space group I-43m, taken as ferrimagnetic, unlike the real metal) and white Sn (space group I4_1/amd; PBEsol puts this form 26 meV per atom lower than grey Sn)."]}}, {"method": "PBEsol", "program": "VASP 6.6.1", "values": {"formation energy": 0.002}, "volume_above_measured_percent": -6.0, "magnetic_order": "ferromagnetic, undecided", "notes_on_the_results": {"notes": ["Its formation energy is from α-Mn (space group I-43m, taken as ferrimagnetic, unlike the real metal) and white Sn (space group I4_1/amd; PBEsol puts this form 30 meV per atom lower than grey Sn)."]}}, {"method": "revPBE", "program": "our DFT code", "values": {"formation energy": 0.029}, "volume_above_measured_percent": 4.1, "magnetic_order": "antiferromagnetic", "vCPU_hours": 0.61, "longest_run": "Our DFT code, revPBE single point with band energies (12 atoms, 384 k-points, bands at 154 k-points, spin-polarised): 40 s on 16 vCPUs (Intel Xeon)"}, {"method": "RPBE", "program": "our DFT code", "values": {"formation energy": 0.03}, "volume_above_measured_percent": 5.4, "magnetic_order": "antiferromagnetic", "vCPU_hours": 0.63, "longest_run": "Our DFT code, RPBE single point (12 atoms, 128 k-points, spin-polarised, light settings): 25 s on 4 vCPUs (AMD EPYC)"}], "GGAs with dispersion forces": [{"method": "BEEF-vdW", "program": "VASP 6.6.1", "values": {"formation energy": 0.017}, "volume_above_measured_percent": 6.0, "magnetic_order": "antiferromagnetic"}, {"method": "optB86b-vdW", "program": "VASP 6.6.1", "values": {"formation energy": -0.006}, "volume_above_measured_percent": -1.9, "magnetic_order": "antiferromagnetic", "notes_on_the_results": {"notes": ["Its formation energy is from antiferromagnetic γ-Mn (space group I4/mmm, not its usual form) and white Sn (space group I4_1/amd; optB86b-vdW puts this form 23 meV per atom lower than grey Sn)."]}}, {"method": "optB88-vdW", "program": "VASP 6.6.1", "values": {"formation energy": 0.043}, "volume_above_measured_percent": 1.1, "magnetic_order": "antiferromagnetic"}, {"method": "PBE+D3", "program": "our DFT code", "values": {"formation energy": -0.052}, "volume_above_measured_percent": -4.3, "magnetic_order": "antiferromagnetic", "vCPU_hours": 1.3, "longest_run": "Our DFT code, PBE+D3 single point with band energies (24 atoms, 192 k-points, bands at 102 k-points, spin-polarised): 81 s on 16 vCPUs (Intel Xeon)", "notes_on_the_results": {"notes": ["Its formation energy is from antiferromagnetic γ-Mn (space group I4/mmm, not its usual form) and white Sn (space group I4_1/amd; PBE+D3 puts this form 49 meV per atom lower than grey Sn)."]}}, {"method": "rev-vdW-DF2", "program": "VASP 6.6.1", "values": {"formation energy": 0.0}, "volume_above_measured_percent": -1.4, "magnetic_order": "antiferromagnetic"}, {"method": "revPBE+D3", "program": "our DFT code", "values": {"formation energy": -0.087}, "volume_above_measured_percent": -5.5, "magnetic_order": "antiferromagnetic", "vCPU_hours": 1.2, "longest_run": "Our DFT code, revPBE+D3 single point with band energies (24 atoms, 192 k-points, bands at 112 k-points, spin-polarised): 42 s on 16 vCPUs (AMD EPYC)", "notes_on_the_results": {"notes": ["Its formation energy is from antiferromagnetic γ-Mn (space group I4/mmm, not its usual form) and white Sn (space group I4_1/amd; revPBE+D3 puts this form 96 meV per atom lower than grey Sn)."]}}, {"method": "rVV10", "program": "VASP 6.6.1", "values": {"formation energy": 0.076}, "volume_above_measured_percent": 2.2, "magnetic_order": "antiferromagnetic, undecided"}, {"method": "vdW-DF-cx", "program": "VASP 6.6.1", "values": {"formation energy": -0.023}, "volume_above_measured_percent": -4.9, "magnetic_order": "ferromagnetic, undecided", "notes_on_the_results": {"notes": ["Its formation energy is from antiferromagnetic fcc Mn (space group Fm-3m, not its usual form) and white Sn (space group I4_1/amd; vdW-DF-cx puts this form 56 meV per atom lower than grey Sn)."]}}, {"method": "vdW-DF2", "program": "VASP 6.6.1", "values": {"formation energy": 0.228}, "volume_above_measured_percent": 19.4, "magnetic_order": "antiferromagnetic", "notes_on_the_results": {"notes": ["Its relaxed structure has space group P4/mbm."]}}, {"method": "vdW-DF3-opt2", "program": "VASP 6.6.1", "values": {"formation energy": 0.006}, "volume_above_measured_percent": -2.6, "magnetic_order": "antiferromagnetic, undecided", "notes_on_the_results": {"notes": ["Its formation energy is from antiferromagnetic fcc Mn (space group Fm-3m, not its usual form) and white Sn (space group I4_1/amd; vdW-DF3-opt2 puts this form 13 meV per atom lower than grey Sn)."]}}, {"method": "BEEF-vdW, with its ensemble's spread", "program": "VASP 6.6.1", "relaxed_again_from": "r²SCAN", "magnetic_order_of_its_ground_state": "antiferromagnetic", "uncertainty_of_the_calculation": {"formation energy": 0.18}, "values": {"formation energy": 0.017}}], "meta-GGAs": [{"method": "LAK", "program": "VASP 6.6.1", "values": {"formation energy": 0.132}, "volume_above_measured_percent": 22.3, "magnetic_order": "antiferromagnetic", "notes_on_the_results": {"notes": ["Its relaxed structure has space group P4/mbm."]}}, {"method": "MS2", "program": "VASP 6.6.1", "notes": ["In our tests on magnetic metals, MS2's runs in VASP on one structure settled in states up to 0.17 eV per atom apart."], "values": {"formation energy": -0.054}, "volume_above_measured_percent": 0.2, "magnetic_order": "antiferromagnetic", "notes_on_the_results": {"notes": ["Its formation energy is from antiferromagnetic distorted δ-Mn (space group I4/mmm, not its usual form) and white Sn (space group I4_1/amd; MS2 puts this form 101 meV per atom lower than grey Sn)."]}}, {"method": "r²SCAN", "program": "our DFT code", "values": {"formation energy": 0.015, "cohesive energy": 3.23}, "volume_above_measured_percent": 5.7, "magnetic_order": "antiferromagnetic", "vCPU_hours": 2.2, "longest_run": "Our DFT code, r²SCAN single point with band energies (24 atoms, 192 k-points, bands at 66 k-points, spin-polarised): 67 s on 16 vCPUs (Intel Xeon)"}, {"method": "r²SCAN", "program": "VASP 6.6.1", "values": {"formation energy": 0.014, "cohesive energy": 3.21}, "volume_above_measured_percent": 6.4, "magnetic_order": "antiferromagnetic"}, {"method": "r²SCAN", "program": "ABINIT 10.8.3", "values": {"formation energy": 0.021}, "volume_above_measured_percent": 8.5, "magnetic_order": "antiferromagnetic"}, {"method": "r²SCAN+D3", "program": "our DFT code", "values": {"formation energy": -0.029}, "volume_above_measured_percent": 3.1, "magnetic_order": "antiferromagnetic", "vCPU_hours": 1.6, "longest_run": "Our DFT code, r²SCAN+D3 single point with band energies (24 atoms, 192 k-points, bands at 66 k-points, spin-polarised): 64 s on 16 vCPUs (Intel Xeon)"}, {"method": "r²SCAN+D4", "program": "our DFT code", "values": {"formation energy": -0.017}, "volume_above_measured_percent": 3.9, "magnetic_order": "antiferromagnetic", "vCPU_hours": 1.4, "longest_run": "Our DFT code, r²SCAN+D4 relaxation (12 atoms, 384 k-points, spin-polarised, 4 steps): 58 s on 16 vCPUs (Intel Xeon)"}, {"method": "r²SCAN+rVV10", "program": "our DFT code", "values": {"formation energy": -0.035, "cohesive energy": 3.5}, "volume_above_measured_percent": 3.5, "magnetic_order": "antiferromagnetic", "vCPU_hours": 1.5, "longest_run": "Our DFT code, r²SCAN+rVV10 relaxation (24 atoms, 96 k-points, spin-polarised, 5 steps): 67 s on 16 vCPUs (Intel Xeon)", "notes_on_the_results": {"notes": ["Its formation energy is from antiferromagnetic δ-Mn (space group Im-3m, lower in r²SCAN+rVV10 than its usual form) and grey Sn (space group Fd-3m)."]}}, {"method": "SCAN", "program": "VASP 6.6.1", "values": {"formation energy": 0.013}, "volume_above_measured_percent": 4.2, "magnetic_order": "antiferromagnetic"}, {"method": "r²SCAN+rVV10, corrected for spin–orbit coupling", "program": "our DFT code", "structure_from": "r²SCAN+rVV10", "spin_orbit_shift_from": {"formation energy": "r²SCAN+rVV10+SOC in our DFT code", "cohesive energy": "r²SCAN+rVV10+SOC in our DFT code"}, "values": {"formation energy": -0.032}, "vCPU_hours": 6.1, "longest_run": "Our DFT code, r²SCAN+rVV10+SOC single point with density of states (24 atoms, 75 k-points, 600-point k-mesh for the density of states): 23 min on 16 vCPUs (Intel Xeon)", "notes_on_the_results": {"notes": ["Its formation energy is from antiferromagnetic δ-Mn (space group Im-3m, lower in r²SCAN+rVV10 than its usual form) and grey Sn (space group Fd-3m)."]}}, {"method": "r²SCAN, corrected for spin–orbit coupling", "program": "our DFT code", "structure_from": "r²SCAN", "spin_orbit_shift_from": {"formation energy": "r²SCAN+SOC in our DFT code", "cohesive energy": "r²SCAN+SOC in our DFT code"}, "values": {"formation energy": 0.019}, "vCPU_hours": 4.3, "longest_run": "Our DFT code, r²SCAN+SOC single point with density of states (24 atoms, 75 k-points, 600-point k-mesh for the density of states): 16 min on 16 vCPUs (AMD EPYC)"}], "hybrid functionals": [{"method": "B3LYP", "program": "our DFT code", "values": {"formation energy": 0.162}, "volume_above_measured_percent": 23.3, "magnetic_order": "antiferromagnetic, undecided", "vCPU_hours": 42, "longest_run": "Our DFT code, B3LYP relaxation (24 atoms, 16 k-points, spin-polarised, 14 steps): 43 min on 32 vCPUs (AMD EPYC)", "notes_on_the_results": {"notes": ["Its relaxed structure has space group P4/mbm."]}}, {"method": "HSE06", "program": "our DFT code", "values": {"formation energy": 0.029}, "volume_above_measured_percent": 11.9, "magnetic_order": "ferromagnetic, undecided", "vCPU_hours": 19, "longest_run": "Our DFT code, HSE06 relaxation (24 atoms, 16 k-points, spin-polarised, 8 steps): 22 min on 32 vCPUs (AMD EPYC)"}, {"method": "HSEsol", "program": "our DFT code", "values": {"formation energy": -0.009}, "volume_above_measured_percent": 7.7, "magnetic_order": "ferromagnetic, undecided", "vCPU_hours": 12, "longest_run": "Our DFT code, HSEsol relaxation (24 atoms, 16 k-points, spin-polarised, 4 steps): 12 min on 32 vCPUs (AMD EPYC)"}, {"method": "PBE0", "program": "our DFT code", "values": {"formation energy": 0.038}, "volume_above_measured_percent": 11.6, "magnetic_order": "ferromagnetic, undecided", "vCPU_hours": 22, "longest_run": "Our DFT code, PBE0 single point (24 atoms, 16 k-points, spin-polarised): 14 min on 32 vCPUs (AMD EPYC)"}, {"method": "r²SCAN0", "program": "our DFT code", "values": {"formation energy": 0.103}, "volume_above_measured_percent": 11.9, "magnetic_order": "ferromagnetic, undecided", "vCPU_hours": 20, "longest_run": "Our DFT code, r²SCAN0 relaxation (24 atoms, 16 k-points, spin-polarised, 5 steps): 17 min on 32 vCPUs (Intel Xeon)"}, {"method": "r²SCANh", "program": "our DFT code", "values": {"formation energy": 0.056}, "volume_above_measured_percent": 8.1, "magnetic_order": "antiferromagnetic, undecided", "vCPU_hours": 26, "longest_run": "Our DFT code, r²SCANh relaxation (24 atoms, 16 k-points, spin-polarised, 5 steps): 22 min on 32 vCPUs (AMD EPYC)"}, {"method": "HSE06, corrected for spin–orbit coupling", "program": "our DFT code", "structure_from": "HSE06", "spin_orbit_shift_from": {"formation energy": "r²SCAN+SOC in our DFT code"}, "values": {"formation energy": 0.032}, "vCPU_hours": 0.22, "longest_run": "Our DFT code, r²SCAN+SOC single point with density of states (6 atoms, 6×6×6 k-mesh, 12×12×12 k-mesh for the density of states): 49 s on 16 vCPUs (Intel Xeon)"}]}, "without_a_value": [{"methods": ["PBE+U in our DFT code"], "why": "Our set-up doesn't run it: PBE+U's Hubbard U and elements' energies were fitted to oxides, and don't hold in an alloy."}, {"methods": ["revTPSS in VASP"], "why": "Our set-up doesn't run it."}, {"methods": ["r²SCAN-L in VASP"], "why": "Our set-up doesn't run it."}, {"methods": ["OFR2 in VASP"], "why": "It gave no result. The electrons did not reach self-consistency."}, {"methods": ["AFQMC on cohesion, on r²SCAN in our DFT code"], "why": "Our set-up doesn't run it: As it's set up here, AFQMC walks closed shells at one k-point, so it takes only an insulator without moments, and this crystal isn't one."}, {"methods": ["diffusion Monte Carlo on cohesion, on r²SCAN in our DFT code"], "why": "Our set-up doesn't run it: As it's set up here, diffusion Monte Carlo takes only an insulator without moments, and this crystal isn't one."}, {"methods": ["the RPA on formation and cohesion, on r²SCAN in our DFT code"], "why": "Our set-up doesn't run it: For the magnetic cell of this crystal, with 24 atoms in 506 Å³, one of the RPA's runs could outlast the 20 hours on 32 vCPUs that a run is given here. The time also goes by a cell's electrons and its symmetry, and is longer for a metal, a magnet or a narrow gap, which take a finer k-mesh here. That goes by its ground state in r²SCAN, and not by the real crystal."}], "notes_on_the_results": {"notes_on_several_methods": [{"methods": ["BLYP", "PBE", "revPBE", "RPBE", "BEEF-vdW"], "note": "Its formation energy is from α-Mn (space group I-43m, taken as ferrimagnetic, unlike the real metal) and grey Sn (space group Fd-3m)."}, {"methods": ["optB88-vdW", "rev-vdW-DF2", "rVV10", "vdW-DF2"], "note": "Its formation energy is from antiferromagnetic γ-Mn (space group I4/mmm, not its usual form) and grey Sn (space group Fd-3m)."}, {"methods": ["LAK", "r²SCAN+D3", "r²SCAN+D4", "SCAN", "B3LYP", "HSE06", "HSEsol", "PBE0", "r²SCAN0", "r²SCANh", "HSE06, corrected for spin–orbit coupling"], "note": "Its formation energy is from antiferromagnetic δ-Mn (space group Im-3m, not its usual form) and grey Sn (space group Fd-3m)."}, {"methods": ["r²SCAN", "r²SCAN, corrected for spin–orbit coupling"], "note": "Its formation energy is from antiferromagnetic δ-Mn (space group Im-3m, lower in r²SCAN than its usual form) and grey Sn (space group Fd-3m)."}]}}